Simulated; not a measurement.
{"formula": "TaVO4", "space_group": "P2_1/c", "property": "surface energy and band edges", "of": {"face": "(0 0 1)", "termination": "2 O, with TaV at 0.77 Å beneath it as cut"}, "method": {"name": "r²SCAN+U (U = 1 eV on V) on a slab, with HSE06 for the band edges that are marked so", "program": "dft", "known_error": "Magnets with a gap are untested, and on ten faces of other crystals ionisation energies were on average 0.8 eV too low in r²SCAN and 0.4 eV off in HSE06, and up to 1.7 and 1.1 too low. No slab in those tests had a U."}, "notes": ["The slab was started in the crystal's magnetic order, and no other was tried at the face.", "The moments are sizes, for each element's outermost atoms, however deep those lie. Each is within a sphere whose radius is about 0.4 of its atom's shortest bond, so a change in that bond at the face changes the value by that alone.", "The cut breaks 7.6 Ta–O (1.98 Å) and 7.6 V–O (2.03 Å) bonds per nm², for the two new faces together.", "The slab is bare and stoichiometric. A learned potential (PET-OMat) chose its cut and starting positions, from which r²SCAN+U relaxed it, with its middle held. A reconstruction may have been missed.", "The values leave out spin–orbit coupling.", "The remaining notes are on the crystal's structure and ground state.", "In our tests on oxides, the gap in r²SCAN with a U missed measured ones by 0.5 eV on average, and was about as often too wide as too narrow.", "r²SCAN+U can choose the wrong magnetic order, or give one to a crystal that really has none."], "caution": "Some of these results are doubtful; see the notes after them.", "structure": {"cell": {"a": 5.603, "b": 4.686, "c": 5.577, "beta": 114.13}, "sites": [["Ta", "2a", 0, 0, 0], ["V", "2d", 0.5, 0, 0.5], ["O", "4e", 0.144, 0.204, 0.3399], ["O", "4e", 0.3417, 0.6963, 0.6444]], "relaxed_in": "r²SCAN+U (U = 1 eV on V)", "starting_structure": "a calculated one from the Alexandria database", "slab": {"atoms": 72, "thickness_A": 15.3, "surface_cell": {"a": 4.69, "b": 11.21, "gamma": 90.0}}}, "values": {"surface_energy_J_per_m2": 1.54, "ionisation_energy_eV": 5.48, "electron_affinity_eV": 4.38, "ionisation_energy_hse06_eV": 6.35, "electron_affinity_hse06_eV": 3.8, "gap_at_face_eV": 1.1, "tensile_surface_stress_averaged_over_directions_N_per_m": 1.1, "outer_atoms_move_out_from_slab_middle_A": {"O": -0.07}, "moment_within_spheres_of_topmost_atoms_μB": {"V": 1.47}, "their_moment_within_spheres_in_the_crystal_μB": {"V": 1.56}}, "ground_state": {"method": "r²SCAN+U", "program": "dft", "energy_above_hull_meV_per_atom": 8, "magnetic_order": "antiferromagnetic"}, "notes_on_the_results": {"notes": ["In HSE06 the crystal and the slab may have their open shells in different states, so its band edges are less sure.", "In the slab's middle, the orbitals that have a U started from the crystal's own filling. Near its faces they went on from a thinner slab's, which had started from that too. The free atoms were slightly shaken. Some or all of the outer V ions ended in another filling than the crystal's. The outer ions' other fillings weren't searched, and one may lie lower.", "The remaining notes are on the crystal's structure and ground state.", "The crystal lies 8 meV per atom above another structure of this formula, one from the Materials Project in space group I4_1md."]}, "run_times": {"this_property": ["The learned potential PET-OMat, first guess at the structure, which DFT may not use (24 atoms): 8 s on 4 vCPUs (Intel Xeon).", "The learned potential PET-OMat, screening and relaxations of candidate slabs, 4 runs: from 90 s (at most 96 atoms, 1 face) to 6.5 min (at most 96 atoms, 11 faces) on 16 vCPUs (AMD EPYC), summing to 15 min.", "r²SCAN+U relaxation in a fixed cell, 10 runs (spin-polarised): from 36 s (24 atoms, 50 k-points, 6 steps) to 11 min (144 atoms, 8 k-points, cell with vacuum, 7 steps) on 16 vCPUs (AMD EPYC), summing to 34 min.", "r²SCAN+U single point, 13 runs (spin-polarised): from 11 s (24 atoms, 50 k-points) to 7.8 min (144 atoms, 12 k-points, cell with vacuum) on 16 vCPUs, summing to 21 min.", "r²SCAN+U single point with band energies, 3 runs (spin-polarised, cell with vacuum): from 2.4 min (72 atoms, 10 k-points, bands at 22 k-points) to 10 min (144 atoms, 12 k-points, bands at 17 k-points) on 16 vCPUs (AMD EPYC), summing to 20 min.", "r²SCAN+U single point with band energies (24 atoms, 24 k-points, bands at 1 k-point, spin-polarised): 21 s on 4 vCPUs (AMD EPYC).", "HSE06 single point with band energies (24 atoms, 24 k-points, bands at 3 k-points, spin-polarised): 58 s on 16 vCPUs (AMD EPYC).", "HSE06 single point, unfinished (96 atoms, 6 k-points, spin-polarised, cell with vacuum): 13 h on 32 vCPUs (AMD EPYC).", "HSE06 single point, with its SCF unconverged (72 atoms, 3 k-points, spin-polarised, cell with vacuum): 7.9 min on 16 vCPUs (AMD EPYC).", "HSE06 single point, 2 runs (spin-polarised, cell with vacuum): 62 min (48 atoms, 6 k-points) and 78 min (72 atoms, 3 k-points) on 16 vCPUs.", "Together these used 464 vCPU-hours.", "These runs were for 3 cuts of its faces together."]}}